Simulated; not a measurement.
{"material": "amorphous La₁O₁.₀₉N₀.₂₇ on Si", "family": "amorphous insulators on silicon, germanium and other cubic channels", "design": {"channel": "Si", "host": "La", "guest": null, "share": 0.3, "nitrogen": 0.2}, "what": "one periodic stack of amorphous La₁O₁.₀₉N₀.₂₇ and Si(001), with two interfaces", "formula": "La43N15O58Si88", "method": "A stack is periodic, with two abrupt interfaces on Si(001), and has no native oxide, interlayer, hydrogen or fixed charge. The insulator has just enough extra anions to take the electrons of the faces' cut bonds. The insulator was melted and quenched between the faces by the learned potential PET-MAD, with every mass set to 25 u, under restraints that keep the channel whole, its back bonds free of anions, the anions apart and the film unpolarised. Then r²SCAN relaxed it for up to about eight steps at one k-point, with the channel's inner planes held, and lined up the two sides by the potentials at their atoms. The insulator's edges are medians over 6 cells of the glass alone, which PET-MAD quenched and r²SCAN relaxed. They are from PBE0 with 1/ε∞ of exact exchange, in one snapshot of PET-MAD's zero-point and 300 K vibrations. The channel's edges are HSE06's at r²SCAN's lattice, with the valence edge raised as spin–orbit coupling raises r²SCAN's. The code is our DFT code, but for the channel's lattice and spin–orbit shift and the glass's ε∞, which are VASP's.", "check_against_measurements": {"summary": "This method failed its check, against internal photoemission from one group on 12 channels and photoemission from seven groups on silicon. Between channels, a change in the insulator's conduction edge over the channel's valence edge was 0.68 eV off (root mean square), where 0.5 was allowed and predicting no change gives 0.70. A change of insulator was 0.69 eV off for electrons, against 0.64, and 0.87 for holes, against 0.92. Without silica, both were about twice as far off as predicting no change. Against internal photoemission, the conduction edges of insulators other than silica lay 0.5 eV too low on silicon, on average, and 0.5 eV too high on germanium. Barriers for holes were 0.7 eV too high on average, and Al₂O₃'s and HfO₂'s on silicon 0.9 to 2.3 eV too high. Nine of the alloy channels weren't compared, SiGe among them. The channel's gap, which the barrier for electrons subtracts, is unchecked, as are the density, the permittivity and the bonds.", "properties": {}}, "caveats": ["The potential feels no long-range field, and it sets where the ions near the interface end up, and so the interface's dipole. Melting eight pairs again in r²SCAN moved their mean barriers by up to 0.7 eV, and the standard errors leave that out.", "A stack has a gap if r²SCAN gives it over 0.3 eV at its one k-point. The others are averaged in, and the mean is unsound if they are the majority.", "By our own rule, a cell is partly crystallised if its cations' strongest Bragg peak is over half a perfect crystal's. Glassy ones have 0.15 to 0.4 of it, and some lie between.", "The hybrid's gaps of these glasses can miss those of real films by about 2 eV either way. Silica's is 9.9 eV against a measured 8.9 (Afanas'ev and Stesmans, 2000)."], "against_photoemission": "This very pair wasn't compared. In the check's AlLaO₃ on Si, the insulator's conduction edge over the channel's valence edge is within 0.1 eV of one group's measured value, and the barrier for holes is 0.36 eV above what follows from that group's gap of the insulator. In the check's LaLuO₃ on Si, the insulator's conduction edge over the channel's valence edge is 0.12 eV below one group's measured value, and the barrier for holes is 0.21 eV above what follows from that group's gap of the insulator. In the check's LaScO₃ on Si, the insulator's conduction edge over the channel's valence edge is 0.18 eV below one group's measured value, and the barrier for holes is within 0.1 eV of what follows from that group's gap of the insulator. Nitrogen moves the valence edge, and this design may miss by another amount.", "this_stack": {"electron_barrier_ev": 1.248, "hole_barrier_ev": 0.842, "r2scan_gap_at_one_k_point_ev": 0.351}, "mean_of_all_stacks": {"electron_barrier_ev": 1.034, "hole_barrier_ev": 1.057, "percent_with_a_gap": 60.0}, "partly_crystallised": false, "strongest_bragg_peak_of_the_cations": 0.325, "mean_atom_of_the_channel_faces": {"bonds_to_insulator_anions": 1.875, "bonds_to_insulator_cations": 0.0, "bonds_along_the_face": 0.125, "share_with_under_four_bonds": 0.0}, "largest_force_left_ev_angstrom": 0.237, "quench_ps": 13.8, "structure_from_learned_potential": {"lattice_angstrom": [[10.88, 0.0, 0.0], [0.0, 10.88, 0.0], [0.0, 0.0, 34.166]], "sites_fractional": [["Si", 0.9989, 0.9662, 0.4031], ["Si", 0.264, 0.2812, 0.3913], ["Si", 0.9633, 0.4552, 0.3938], ["Si", 0.2894, 0.7593, 0.3991], ["Si", 0.4742, 0.9878, 0.4052], ["Si", 0.7998, 0.2904, 0.3963], ["Si", 0.4974, 0.4721, 0.4006], ["Si", 0.7782, 0.774, 0.4025], ["Si", 0.1231, 0.3847, 0.3532], ["Si", 0.3715, 0.1192, 0.3588], ["Si", 0.1321, 0.8616, 0.3595], ["Si", 0.3955, 0.6227, 0.3584], ["Si", 0.6338, 0.3673, 0.3578], ["Si", 0.8921, 0.1218, 0.363], ["Si", 0.6271, 0.8819, 0.3634], ["Si", 0.8719, 0.6237, 0.3601], ["Si", 0.001, 0.2473, 0.3181], ["Si", 0.2458, 0.9972, 0.3188], ["Si", 0.0002, 0.7456, 0.3193], ["Si", 0.2569, 0.5098, 0.3179], ["Si", 0.5001, 0.2455, 0.3192], ["Si", 0.7533, 0.0048, 0.3219], ["Si", 0.5099, 0.7564, 0.3195], ["Si", 0.7479, 0.5023, 0.3184], ["Si", 0.125, 0.125, 0.2786], ["Si", 0.375, 0.375, 0.2786], ["Si", 0.125, 0.625, 0.2786], ["Si", 0.375, 0.875, 0.2786], ["Si", 0.625, 0.125, 0.2786], ["Si", 0.875, 0.375, 0.2786], ["Si", 0.625, 0.625, 0.2786], ["Si", 0.875, 0.875, 0.2786], ["Si", 0.0, 0.0, 0.2388], ["Si", 0.25, 0.25, 0.2388], ["Si", 0.0, 0.5, 0.2388], ["Si", 0.25, 0.75, 0.2388], ["Si", 0.5, 0.0, 0.2388], ["Si", 0.75, 0.25, 0.2388], ["Si", 0.5, 0.5, 0.2388], ["Si", 0.75, 0.75, 0.2388], ["Si", 0.125, 0.375, 0.199], ["Si", 0.375, 0.125, 0.199], ["Si", 0.125, 0.875, 0.199], ["Si", 0.375, 0.625, 0.199], ["Si", 0.625, 0.375, 0.199], ["Si", 0.875, 0.125, 0.199], ["Si", 0.625, 0.875, 0.199], ["Si", 0.875, 0.625, 0.199], ["Si", 0.0, 0.25, 0.1592], ["Si", 0.25, 0.0, 0.1592], ["Si", 0.0, 0.75, 0.1592], ["Si", 0.25, 0.5, 0.1592], ["Si", 0.5, 0.25, 0.1592], ["Si", 0.75, 0.0, 0.1592], ["Si", 0.5, 0.75, 0.1592], ["Si", 0.75, 0.5, 0.1592], ["Si", 0.125, 0.125, 0.1194], ["Si", 0.375, 0.375, 0.1194], ["Si", 0.125, 0.625, 0.1194], ["Si", 0.375, 0.875, 0.1194], ["Si", 0.625, 0.125, 0.1194], ["Si", 0.875, 0.375, 0.1194], ["Si", 0.625, 0.625, 0.1194], ["Si", 0.875, 0.875, 0.1194], ["Si", 0.0029, 0.0004, 0.0764], ["Si", 0.2437, 0.2534, 0.0799], ["Si", 0.9952, 0.5061, 0.0799], ["Si", 0.249, 0.7494, 0.0784], ["Si", 0.4998, 0.0041, 0.0796], ["Si", 0.7548, 0.2414, 0.0776], ["Si", 0.5035, 0.4987, 0.0794], ["Si", 0.7458, 0.752, 0.0796], ["Si", 0.1227, 0.3865, 0.0406], ["Si", 0.3685, 0.1277, 0.0409], ["Si", 0.1225, 0.8677, 0.0355], ["Si", 0.3857, 0.6311, 0.0397], ["Si", 0.6201, 0.3624, 0.0399], ["Si", 0.8849, 0.1258, 0.0326], ["Si", 0.6328, 0.8877, 0.0397], ["Si", 0.8653, 0.625, 0.0392], ["Si", 0.9903, 0.29, 0.9956], ["Si", 0.2742, 0.9804, 0.0006], ["Si", 0.9658, 0.7627, 0.9966], ["Si", 0.2695, 0.4938, 0.003], ["Si", 0.4679, 0.2654, 0.9982], ["Si", 0.7749, 0.9763, 0.9935], ["Si", 0.4929, 0.7803, 0.0012], ["Si", 0.7552, 0.4752, 0.0017], ["O", 0.6877, 0.2426, 0.877], ["La", 0.7913, 0.9335, 0.4867], ["La", 0.1591, 0.8415, 0.9203], ["La", 0.842, 0.5579, 0.6498], ["La", 0.5115, 0.7121, 0.4692], ["O", 0.6628, 0.35, 0.5265], ["O", 0.9065, 0.7386, 0.6921], ["O", 0.0091, 0.6846, 0.9577], ["La", 0.0086, 0.9621, 0.7323], ["O", 0.9646, 0.8476, 0.5165], ["O", 0.1871, 0.2574, 0.4313], ["La", 0.3046, 0.5929, 0.569], ["O", 0.2155, 0.6688, 0.7072], ["O", 0.1435, 0.9486, 0.8642], ["La", 0.27, 0.2305, 0.9336], ["La", 0.6286, 0.5246, 0.5651], ["La", 0.2024, 0.4669, 0.4671], ["N", 0.4742, 0.66, 0.5356], ["O", 0.2415, 0.2163, 0.7926], ["La", 0.8452, 0.9035, 0.64], ["O", 0.5064, 0.0875, 0.7624], ["O", 0.553, 0.7448, 0.9587], ["O", 0.0596, 0.2851, 0.9531], ["O", 0.1631, 0.4932, 0.7882], ["N", 0.039, 0.184, 0.7155], ["La", 0.783, 0.5003, 0.4678], ["O", 0.8086, 0.0023, 0.7034], ["O", 0.1345, 0.946, 0.6781], ["O", 0.499, 0.9941, 0.8512], ["O", 0.7957, 0.5852, 0.5257], ["N", 0.3759, 0.8711, 0.4218], ["La", 0.5566, 0.7641, 0.6361], ["O", 0.6784, 0.8287, 0.8892], ["La", 0.7186, 0.177, 0.576], ["O", 0.5608, 0.5765, 0.8698], ["N", 0.2592, 0.9588, 0.5198], ["O", 0.3723, 0.3804, 0.4072], ["O", 0.517, 0.1171, 0.5541], ["La", 0.3296, 0.3793, 0.8306], ["O", 0.896, 0.103, 0.6185], ["La", 0.765, 0.689, 0.9295], ["O", 0.9979, 0.0552, 0.7947], ["La", 0.0382, 0.0289, 0.5624], ["La", 0.7127, 0.4328, 0.8486], ["La", 0.4202, 0.6596, 0.7348], ["N", 0.5628, 0.8067, 0.7028], ["N", 0.2485, 0.5095, 0.8781], ["O", 0.8078, 0.3165, 0.7963], ["La", 0.3951, 0.2643, 0.7432], ["O", 0.6451, 0.6345, 0.7764], ["N", 0.8634, 0.8611, 0.9759], ["La", 0.3508, 0.2382, 0.564], ["La", 0.8559, 0.2264, 0.677], ["O", 0.3092, 0.2041, 0.871], ["O", 0.4274, 0.4198, 0.59], ["La", 0.6994, 0.2514, 0.9411], ["N", 0.4986, 0.0902, 0.4415], ["N", 0.1532, 0.6045, 0.518], ["O", 0.3564, 0.7889, 0.8989], ["O", 0.3324, 0.2944, 0.499], ["La", 0.2954, 0.0385, 0.8288], ["La", 0.9566, 0.679, 0.5609], ["La", 0.4485, 0.9097, 0.551], ["La", 0.9396, 0.8871, 0.8331], ["N", 0.3978, 0.1848, 0.6779], ["N", 0.8797, 0.8797, 0.419], ["O", 0.5338, 0.3264, 0.8025], ["O", 0.8435, 0.0792, 0.533], ["O", 0.037, 0.5945, 0.6197], ["N", 0.4912, 0.2088, 0.9526], ["La", 0.5266, 0.9464, 0.9181], ["La", 0.0429, 0.6008, 0.7377], ["O", 0.7579, 0.2865, 0.4424], ["O", 0.2453, 0.6675, 0.4357], ["O", 0.7225, 0.7132, 0.4433], ["O", 0.3847, 0.8819, 0.9864], ["O", 0.5981, 0.8754, 0.5039], ["O", 0.0851, 0.9965, 0.4412], ["La", 0.5694, 0.0428, 0.6956], ["O", 0.6154, 0.563, 0.6382], ["O", 0.7785, 0.7218, 0.6062], ["O", 0.6826, 0.5045, 0.9611], ["O", 0.996, 0.4859, 0.4403], ["La", 0.5661, 0.7674, 0.8309], ["N", 0.0097, 0.7694, 0.7815], ["La", 0.1457, 0.804, 0.4844], ["O", 0.0464, 0.7157, 0.8777], ["La", 0.5298, 0.372, 0.6564], ["O", 0.7019, 0.0393, 0.9565], ["O", 0.6361, 0.9686, 0.6277], ["O", 0.6609, 0.2514, 0.7032], ["La", 0.1607, 0.7602, 0.6477], ["O", 0.8694, 0.4588, 0.7107], ["La", 0.7457, 0.7917, 0.7418], ["La", 0.2796, 0.0855, 0.4631], ["O", 0.3637, 0.3793, 0.988], ["O", 0.3482, 0.7695, 0.6095], ["La", 0.5489, 0.2754, 0.474], ["O", 0.2294, 0.0308, 0.9574], ["N", 0.5547, 0.4974, 0.4458], ["O", 0.8667, 0.3783, 0.9853], ["O", 0.8495, 0.5189, 0.8921], ["La", 0.19, 0.6717, 0.8273], ["La", 0.4128, 0.5925, 0.9182], ["La", 0.0559, 0.5184, 0.9147], ["O", 0.1823, 0.1559, 0.594], ["La", 0.68, 0.4254, 0.7497], ["O", 0.7305, 0.9045, 0.8012], ["La", 0.0252, 0.2579, 0.779], ["La", 0.6388, 0.1221, 0.8128], ["N", 0.48, 0.4557, 0.7189], ["La", 0.1907, 0.1407, 0.6621], ["O", 0.3754, 0.7413, 0.7993], ["O", 0.2293, 0.5538, 0.9615], ["O", 0.0243, 0.8587, 0.6], ["O", 0.7466, 0.3451, 0.623]]}, "structure_after_r2scan": {"lattice_angstrom": [[10.88, 0.0, 0.0], [0.0, 10.88, 0.0], [0.0, 0.0, 34.166]], "sites_fractional": [["Si", 0.9914, 0.9702, 0.4026], ["Si", 0.2591, 0.2822, 0.3927], ["Si", 0.9582, 0.4572, 0.3927], ["Si", 0.284, 0.7655, 0.4006], ["Si", 0.4806, 0.9891, 0.4073], ["Si", 0.7958, 0.2973, 0.3974], ["Si", 0.4907, 0.4745, 0.401], ["Si", 0.7694, 0.7812, 0.4024], ["Si", 0.1212, 0.3855, 0.3527], ["Si", 0.3719, 0.1219, 0.3596], ["Si", 0.1286, 0.865, 0.3597], ["Si", 0.3888, 0.626, 0.3593], ["Si", 0.6293, 0.3707, 0.3579], ["Si", 0.8853, 0.1262, 0.3633], ["Si", 0.6239, 0.8858, 0.3612], ["Si", 0.8674, 0.627, 0.3595], ["Si", 0.9995, 0.2466, 0.3183], ["Si", 0.2475, 0.9976, 0.3197], ["Si", 0.9995, 0.7469, 0.3197], ["Si", 0.2565, 0.5097, 0.3182], ["Si", 0.4996, 0.2459, 0.3197], ["Si", 0.7535, 0.0063, 0.3213], ["Si", 0.5072, 0.7551, 0.3196], ["Si", 0.7466, 0.5019, 0.3184], ["Si", 0.125, 0.125, 0.2786], ["Si", 0.375, 0.375, 0.2786], ["Si", 0.125, 0.625, 0.2786], ["Si", 0.375, 0.875, 0.2786], ["Si", 0.625, 0.125, 0.2786], ["Si", 0.875, 0.375, 0.2786], ["Si", 0.625, 0.625, 0.2786], ["Si", 0.875, 0.875, 0.2786], ["Si", 0.0, 0.0, 0.2388], ["Si", 0.25, 0.25, 0.2388], ["Si", 0.0, 0.5, 0.2388], ["Si", 0.25, 0.75, 0.2388], ["Si", 0.5, 0.0, 0.2388], ["Si", 0.75, 0.25, 0.2388], ["Si", 0.5, 0.5, 0.2388], ["Si", 0.75, 0.75, 0.2388], ["Si", 0.125, 0.375, 0.199], ["Si", 0.375, 0.125, 0.199], ["Si", 0.125, 0.875, 0.199], ["Si", 0.375, 0.625, 0.199], ["Si", 0.625, 0.375, 0.199], ["Si", 0.875, 0.125, 0.199], ["Si", 0.625, 0.875, 0.199], ["Si", 0.875, 0.625, 0.199], ["Si", 0.0, 0.25, 0.1592], ["Si", 0.25, 0.0, 0.1592], ["Si", 0.0, 0.75, 0.1592], ["Si", 0.25, 0.5, 0.1592], ["Si", 0.5, 0.25, 0.1592], ["Si", 0.75, 0.0, 0.1592], ["Si", 0.5, 0.75, 0.1592], ["Si", 0.75, 0.5, 0.1592], ["Si", 0.125, 0.125, 0.1194], ["Si", 0.375, 0.375, 0.1194], ["Si", 0.125, 0.625, 0.1194], ["Si", 0.375, 0.875, 0.1194], ["Si", 0.625, 0.125, 0.1194], ["Si", 0.875, 0.375, 0.1194], ["Si", 0.625, 0.625, 0.1194], ["Si", 0.875, 0.875, 0.1194], ["Si", 0.0019, 0.0018, 0.0782], ["Si", 0.2457, 0.2511, 0.0809], ["Si", 0.9966, 0.5045, 0.0801], ["Si", 0.2486, 0.7495, 0.0785], ["Si", 0.5038, 0.999, 0.0801], ["Si", 0.7546, 0.2412, 0.0787], ["Si", 0.5014, 0.4992, 0.0785], ["Si", 0.7489, 0.7503, 0.0792], ["Si", 0.1199, 0.3778, 0.0418], ["Si", 0.372, 0.1238, 0.0435], ["Si", 0.1214, 0.873, 0.038], ["Si", 0.3784, 0.6291, 0.0378], ["Si", 0.6236, 0.362, 0.0408], ["Si", 0.8802, 0.1214, 0.0348], ["Si", 0.6359, 0.8845, 0.0388], ["Si", 0.8727, 0.6263, 0.0387], ["Si", 0.9842, 0.279, 0.9979], ["Si", 0.2714, 0.9854, 0.0023], ["Si", 0.9766, 0.7673, 0.9974], ["Si", 0.267, 0.4766, 0.0034], ["Si", 0.4745, 0.2544, 0.0007], ["Si", 0.7795, 0.9748, 0.9922], ["Si", 0.4886, 0.7819, 0.0019], ["Si", 0.7602, 0.4764, 0.0033], ["O", 0.6579, 0.2555, 0.8761], ["La", 0.737, 0.9472, 0.485], ["La", 0.1172, 0.8794, 0.9191], ["La", 0.7998, 0.5559, 0.6504], ["La", 0.481, 0.7049, 0.4714], ["O", 0.5977, 0.321, 0.536], ["O", 0.8595, 0.7336, 0.6932], ["O", 0.0571, 0.7017, 0.9625], ["La", 0.9651, 0.967, 0.7346], ["O", 0.9163, 0.8521, 0.5148], ["O", 0.1783, 0.2556, 0.4311], ["La", 0.2557, 0.5871, 0.5704], ["O", 0.1623, 0.6823, 0.7074], ["O", 0.1148, 0.9417, 0.8553], ["La", 0.2588, 0.2512, 0.9373], ["La", 0.5804, 0.5114, 0.5659], ["La", 0.1877, 0.4717, 0.4691], ["N", 0.4247, 0.6368, 0.5343], ["O", 0.188, 0.2377, 0.795], ["La", 0.809, 0.9043, 0.6435], ["O", 0.4376, 0.0956, 0.7708], ["O", 0.5394, 0.7501, 0.958], ["O", 0.0453, 0.2542, 0.9556], ["O", 0.1469, 0.5342, 0.7864], ["N", 0.9944, 0.1884, 0.716], ["La", 0.7741, 0.523, 0.4639], ["O", 0.7649, 0.002, 0.7072], ["O", 0.075, 0.9504, 0.6759], ["O", 0.4676, 0.0156, 0.8564], ["O", 0.7516, 0.5691, 0.5253], ["N", 0.3758, 0.8771, 0.4198], ["La", 0.5168, 0.7626, 0.6398], ["O", 0.6622, 0.8536, 0.8877], ["La", 0.6661, 0.1597, 0.5821], ["O", 0.55, 0.6075, 0.8792], ["N", 0.2229, 0.9471, 0.5154], ["O", 0.3704, 0.3776, 0.4079], ["O", 0.4632, 0.0884, 0.5661], ["La", 0.2817, 0.4058, 0.8294], ["O", 0.8552, 0.1027, 0.62], ["La", 0.7323, 0.6922, 0.9232], ["O", 0.9321, 0.0673, 0.7957], ["La", 0.988, 0.0329, 0.5613], ["La", 0.6756, 0.4515, 0.8474], ["La", 0.3568, 0.6648, 0.7382], ["N", 0.5115, 0.8034, 0.7065], ["N", 0.2119, 0.5504, 0.8756], ["O", 0.7595, 0.3238, 0.7959], ["La", 0.3402, 0.2719, 0.7438], ["O", 0.6201, 0.6333, 0.786], ["N", 0.8716, 0.8602, 0.9752], ["La", 0.3183, 0.2336, 0.5639], ["La", 0.8002, 0.2231, 0.681], ["O", 0.2703, 0.2306, 0.8738], ["O", 0.3764, 0.417, 0.5941], ["La", 0.695, 0.2621, 0.9387], ["N", 0.521, 0.0784, 0.4452], ["N", 0.1115, 0.6002, 0.5169], ["O", 0.3206, 0.8183, 0.9048], ["O", 0.3198, 0.2811, 0.4977], ["La", 0.2719, 0.0624, 0.8287], ["La", 0.9051, 0.6858, 0.5608], ["La", 0.3977, 0.8923, 0.5527], ["La", 0.8825, 0.8972, 0.8345], ["N", 0.3428, 0.1825, 0.6811], ["N", 0.8761, 0.88, 0.4187], ["O", 0.4902, 0.3439, 0.8056], ["O", 0.7906, 0.0802, 0.5334], ["O", 0.994, 0.5997, 0.6183], ["N", 0.4909, 0.2026, 0.9544], ["La", 0.5093, 0.9704, 0.9215], ["La", 0.9953, 0.6096, 0.7405], ["O", 0.7555, 0.3017, 0.4435], ["O", 0.2418, 0.6778, 0.4382], ["O", 0.7021, 0.7271, 0.4418], ["O", 0.3845, 0.8892, 0.9902], ["O", 0.5651, 0.861, 0.5085], ["O", 0.0783, 0.0026, 0.4397], ["La", 0.5137, 0.0398, 0.7], ["O", 0.5755, 0.5603, 0.6389], ["O", 0.7383, 0.7239, 0.6084], ["O", 0.6877, 0.5097, 0.9635], ["O", 0.9892, 0.491, 0.4386], ["La", 0.5295, 0.7894, 0.8331], ["N", 0.9548, 0.7786, 0.7833], ["La", 0.0959, 0.8031, 0.4819], ["O", 0.9883, 0.7362, 0.8836], ["La", 0.4805, 0.3721, 0.6585], ["O", 0.7106, 0.0463, 0.9563], ["O", 0.5988, 0.9699, 0.6361], ["O", 0.6042, 0.247, 0.7091], ["La", 0.1156, 0.7648, 0.6464], ["O", 0.8169, 0.4568, 0.7113], ["La", 0.6993, 0.7893, 0.7439], ["La", 0.2699, 0.0796, 0.4635], ["O", 0.3719, 0.3682, 0.9964], ["O", 0.3079, 0.7667, 0.61], ["La", 0.5381, 0.2808, 0.4737], ["O", 0.229, 0.0397, 0.9597], ["N", 0.5489, 0.5002, 0.4458], ["O", 0.869, 0.3768, 0.987], ["O", 0.8242, 0.5151, 0.8904], ["La", 0.1478, 0.7135, 0.8289], ["La", 0.3738, 0.6237, 0.9188], ["La", 0.031, 0.5423, 0.9142], ["O", 0.1393, 0.1577, 0.591], ["La", 0.6268, 0.4337, 0.7502], ["O", 0.6801, 0.9141, 0.8002], ["La", 0.9708, 0.2625, 0.7789], ["La", 0.6004, 0.1437, 0.8136], ["N", 0.4268, 0.4654, 0.7202], ["La", 0.1369, 0.1457, 0.6607], ["O", 0.3377, 0.7675, 0.8019], ["O", 0.2236, 0.4927, 0.9581], ["O", 0.9792, 0.8609, 0.5981], ["O", 0.6884, 0.3293, 0.6278]]}, "definitions": "The barrier for holes is the channel's valence edge less the insulator's, and that for electrons is the insulator's conduction edge less the channel's. By our own rule, the glass's valence edge passes over one filled level for every 20 anions, which in oxides usually puts it 0.2 to 0.7 eV under the highest, and with nitrogen can put it further. Its conduction edge passes over up to as many empty levels that are spread over fewer than ten atoms.", "run_times": ["r²SCAN and HSE06 on the channel's crystal in our DFT code (8 atoms): 26 s on 16 vCPUs (Intel Xeon).", "melt, quench and vibrations of the glass with PET-MAD, 6 runs (92 atoms): 1,346 to 2,414 s each on 4 vCPUs (AMD EPYC).", "r²SCAN relaxation of the glass in our DFT code, 6 runs (92 atoms): 142 to 926 s each on 16 vCPUs (AMD EPYC, Intel Xeon).", "levels of the glass in our DFT code, once with HSE06 and twice with dielectric-dependent PBE0, 6 runs (92 atoms): 283 to 610 s each on 16 vCPUs (AMD EPYC, Intel Xeon).", "melt and quench of the insulator on the channel with PET-MAD, 10 runs (204 atoms): 476 to 1,217 s each on 16 vCPUs (AMD EPYC, Intel Xeon).", "r²SCAN relaxation of the stack in our DFT code, 10 runs (204 atoms): 162 to 418 s each on 16 vCPUs (AMD EPYC, Intel Xeon)."]}